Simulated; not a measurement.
{"material": "amorphous Ca₀.₇Si₀.₃O₁.₃ on Ga₂AsP", "family": "amorphous insulators on silicon, germanium and other cubic channels", "design": {"channel": "Ga2AsP", "host": "Ca", "guest": "Si", "share": 0.3, "nitrogen": 0}, "what": "one periodic stack of amorphous Ca₀.₇Si₀.₃O₁.₃ and Ga₂AsP(001), with two interfaces", "formula": "Ca42Ga48As20O90P20Si18", "method": "A stack is periodic, with two abrupt interfaces on Ga₂AsP(001), and has no native oxide, interlayer, hydrogen or fixed charge. Both of the channel's faces end in Ga. The insulator has just enough extra anions to take the electrons of the faces' cut bonds. The channel is an unstrained, ordered cell of eight atoms, and not a random alloy. The insulator was melted and quenched between the faces by the learned potential PET-MAD, with every mass set to 25 u, under restraints that keep the channel whole, its back bonds free of anions, the anions apart and the film unpolarised. Then r²SCAN relaxed it for up to about eight steps at one k-point, with the channel's inner planes held, and lined up the two sides by the potentials at their atoms. The insulator's edges are medians over 6 cells of the glass alone, which PET-MAD quenched and r²SCAN relaxed. They are from PBE0 with 1/ε∞ of exact exchange, in one snapshot of PET-MAD's zero-point and 300 K vibrations. The channel's edges are HSE06's at r²SCAN's lattice, with the valence edge raised as spin–orbit coupling raises r²SCAN's. The code is our DFT code, but for the channel's lattice and spin–orbit shift and the glass's ε∞, which are VASP's.", "check_against_measurements": {"summary": "This method failed its check, against internal photoemission from one group on 12 channels and photoemission from seven groups on silicon. Between channels, a change in the insulator's conduction edge over the channel's valence edge was 0.68 eV off (root mean square), where 0.5 was allowed and predicting no change gives 0.70. A change of insulator was 0.69 eV off for electrons, against 0.64, and 0.87 for holes, against 0.92. Without silica, both were about twice as far off as predicting no change. Against internal photoemission, the conduction edges of insulators other than silica lay 0.5 eV too low on silicon, on average, and 0.5 eV too high on germanium. Barriers for holes were 0.7 eV too high on average, and Al₂O₃'s and HfO₂'s on silicon 0.9 to 2.3 eV too high. Nine of the alloy channels weren't compared, SiGe among them. The channel's gap, which the barrier for electrons subtracts, is unchecked, as are the density, the permittivity and the bonds.", "properties": {}}, "caveats": ["The potential feels no long-range field, and it sets where the ions near the interface end up, and so the interface's dipole. Melting eight pairs again in r²SCAN moved their mean barriers by up to 0.7 eV, and the standard errors leave that out.", "A stack has a gap if r²SCAN gives it over 0.3 eV at its one k-point. The others are averaged in, and the mean is unsound if they are the majority.", "By our own rule, a cell is partly crystallised if its cations' strongest Bragg peak is over half a perfect crystal's. Glassy ones have 0.15 to 0.4 of it, and some lie between.", "The hybrid's gaps of these glasses can miss those of real films by about 2 eV either way. Silica's is 9.9 eV against a measured 8.9 (Afanas'ev and Stesmans, 2000)."], "this_stack": {"electron_barrier_ev": 1.781, "hole_barrier_ev": 2.743, "r2scan_gap_at_one_k_point_ev": 2.059}, "mean_of_all_stacks": {"electron_barrier_ev": 1.758, "hole_barrier_ev": 2.765, "percent_with_a_gap": 100.0}, "partly_crystallised": false, "strongest_bragg_peak_of_the_cations": 0.139, "mean_atom_of_the_channel_faces": {"bonds_to_insulator_anions": 1.938, "bonds_to_insulator_cations": 0.062, "bonds_along_the_face": 0.0, "share_with_under_four_bonds": 0.062}, "largest_force_left_ev_angstrom": 0.308, "quench_ps": 13.8, "structure_from_learned_potential": {"lattice_angstrom": [[11.115, 0.0, 0.0], [0.0, 11.115, 0.0], [0.0, 0.0, 35.567]], "sites_fractional": [["Ga", 0.013, 0.0054, 0.3834], ["Ga", 0.2215, 0.2193, 0.3862], ["Ga", 0.9778, 0.4718, 0.3829], ["Ga", 0.2467, 0.7647, 0.392], ["Ga", 0.4769, 0.9662, 0.3944], ["Ga", 0.7799, 0.2648, 0.3977], ["Ga", 0.5206, 0.5158, 0.3957], ["Ga", 0.7817, 0.8093, 0.3949], ["P", 0.1289, 0.3727, 0.3503], ["As", 0.377, 0.1151, 0.3517], ["P", 0.1295, 0.8726, 0.3479], ["As", 0.3752, 0.6238, 0.3561], ["P", 0.6318, 0.3745, 0.3589], ["As", 0.8726, 0.1317, 0.3503], ["P", 0.6268, 0.8789, 0.3544], ["As", 0.871, 0.6373, 0.3559], ["Ga", 0.0032, 0.2488, 0.3111], ["Ga", 0.2484, 0.0003, 0.311], ["Ga", 0.0041, 0.7487, 0.3124], ["Ga", 0.2507, 0.5027, 0.3129], ["Ga", 0.5052, 0.2505, 0.3151], ["Ga", 0.7446, 0.0037, 0.3127], ["Ga", 0.5052, 0.7479, 0.3142], ["Ga", 0.7449, 0.5022, 0.315], ["P", 0.125, 0.125, 0.2735], ["As", 0.375, 0.375, 0.2735], ["P", 0.125, 0.625, 0.2735], ["As", 0.375, 0.875, 0.2735], ["P", 0.625, 0.125, 0.2735], ["As", 0.875, 0.375, 0.2735], ["P", 0.625, 0.625, 0.2735], ["As", 0.875, 0.875, 0.2735], ["Ga", 0.0044, 0.0, 0.2344], ["Ga", 0.2456, 0.25, 0.2344], ["Ga", 0.0044, 0.5, 0.2344], ["Ga", 0.2456, 0.75, 0.2344], ["Ga", 0.5044, 0.0, 0.2344], ["Ga", 0.7456, 0.25, 0.2344], ["Ga", 0.5044, 0.5, 0.2344], ["Ga", 0.7456, 0.75, 0.2344], ["P", 0.125, 0.375, 0.1953], ["As", 0.375, 0.125, 0.1953], ["P", 0.125, 0.875, 0.1953], ["As", 0.375, 0.625, 0.1953], ["P", 0.625, 0.375, 0.1953], ["As", 0.875, 0.125, 0.1953], ["P", 0.625, 0.875, 0.1953], ["As", 0.875, 0.625, 0.1953], ["Ga", 0.0044, 0.25, 0.1563], ["Ga", 0.2456, 0.0, 0.1563], ["Ga", 0.0044, 0.75, 0.1563], ["Ga", 0.2456, 0.5, 0.1563], ["Ga", 0.5044, 0.25, 0.1563], ["Ga", 0.7456, 0.0, 0.1563], ["Ga", 0.5044, 0.75, 0.1563], ["Ga", 0.7456, 0.5, 0.1563], ["P", 0.125, 0.125, 0.1172], ["As", 0.375, 0.375, 0.1172], ["P", 0.125, 0.625, 0.1172], ["As", 0.375, 0.875, 0.1172], ["P", 0.625, 0.125, 0.1172], ["As", 0.875, 0.375, 0.1172], ["P", 0.625, 0.625, 0.1172], ["As", 0.875, 0.875, 0.1172], ["Ga", 0.0043, 0.0026, 0.0778], ["Ga", 0.2533, 0.2445, 0.0784], ["Ga", 0.002, 0.5059, 0.0779], ["Ga", 0.2481, 0.7466, 0.0745], ["Ga", 0.5034, 0.9977, 0.0774], ["Ga", 0.7491, 0.2512, 0.0792], ["Ga", 0.5042, 0.5026, 0.0765], ["Ga", 0.747, 0.7476, 0.0769], ["P", 0.1297, 0.3769, 0.044], ["As", 0.3842, 0.1241, 0.0359], ["P", 0.117, 0.8765, 0.0367], ["As", 0.3873, 0.627, 0.0313], ["P", 0.6396, 0.3823, 0.0399], ["As", 0.8775, 0.1334, 0.0388], ["P", 0.6228, 0.8717, 0.0381], ["As", 0.8792, 0.6311, 0.0346], ["Ga", 0.0248, 0.2525, 0.0035], ["Ga", 0.2265, 0.0138, 0.0005], ["Ga", 0.9609, 0.7966, 0.9954], ["Ga", 0.2554, 0.4765, 0.0022], ["Ga", 0.5568, 0.226, 0.0045], ["Ga", 0.7482, 0.0007, 0.0037], ["Ga", 0.5397, 0.7423, 0.9893], ["Ga", 0.7392, 0.5182, 0.9952], ["O", 0.9094, 0.1079, 0.7188], ["O", 0.0531, 0.0117, 0.6521], ["O", 0.672, 0.2196, 0.8578], ["O", 0.3148, 0.2589, 0.4277], ["Ca", 0.3916, 0.5565, 0.4898], ["Ca", 0.1528, 0.8826, 0.9107], ["Ca", 0.5196, 0.2523, 0.5356], ["O", 0.7748, 0.5174, 0.6532], ["O", 0.2352, 0.476, 0.4472], ["Si", 0.9339, 0.4112, 0.9309], ["O", 0.1813, 0.2141, 0.8644], ["Ca", 0.1965, 0.684, 0.5657], ["O", 0.1879, 0.6943, 0.6338], ["Ca", 0.9804, 0.2455, 0.8448], ["O", 0.3193, 0.4746, 0.6579], ["Si", 0.8483, 0.5084, 0.6922], ["O", 0.4773, 0.2734, 0.8189], ["O", 0.0584, 0.8003, 0.7093], ["O", 0.9166, 0.9004, 0.41], ["Si", 0.1047, 0.6311, 0.9363], ["O", 0.811, 0.3853, 0.7165], ["O", 0.0321, 0.7536, 0.9494], ["Ca", 0.7234, 0.3389, 0.6259], ["Si", 0.3815, 0.4696, 0.6991], ["O", 0.5096, 0.0307, 0.4398], ["O", 0.5337, 0.6012, 0.5287], ["O", 0.9976, 0.5411, 0.9168], ["Ca", 0.1937, 0.1007, 0.6208], ["O", 0.4157, 0.4649, 0.9173], ["O", 0.6044, 0.8171, 0.5362], ["O", 0.3806, 0.7663, 0.5592], ["O", 0.845, 0.6893, 0.5178], ["O", 0.9972, 0.5028, 0.6887], ["Si", 0.2716, 0.3385, 0.4636], ["O", 0.2037, 0.6318, 0.5007], ["Ca", 0.1671, 0.6432, 0.6964], ["O", 0.5408, 0.5627, 0.4425], ["O", 0.3435, 0.8792, 0.4122], ["O", 0.251, 0.4884, 0.5725], ["Si", 0.6212, 0.297, 0.82], ["O", 0.6652, 0.664, 0.8613], ["Ca", 0.9605, 0.5149, 0.5325], ["Ca", 0.991, 0.2885, 0.7242], ["Ca", 0.3878, 0.7881, 0.6356], ["O", 0.9807, 0.7165, 0.5791], ["O", 0.2228, 0.9638, 0.5017], ["Ca", 0.6667, 0.6694, 0.4849], ["O", 0.5531, 0.3236, 0.9603], ["Ca", 0.2174, 0.2971, 0.5467], ["Ca", 0.2185, 0.2658, 0.7791], ["Si", 0.5153, 0.7124, 0.5576], ["Ca", 0.896, 0.7754, 0.7433], ["O", 0.92, 0.9231, 0.7996], ["O", 0.6038, 0.6274, 0.7897], ["O", 0.9697, 0.2976, 0.5388], ["Ca", 0.783, 0.5006, 0.7731], ["Ca", 0.7133, 0.2488, 0.9272], ["Ca", 0.1345, 0.4812, 0.6261], ["O", 0.0751, 0.0054, 0.8541], ["Ca", 0.4644, 0.0846, 0.7901], ["Ca", 0.6983, 0.0126, 0.4583], ["O", 0.6625, 0.0237, 0.8989], ["O", 0.7133, 0.8939, 0.7493], ["O", 0.3487, 0.9704, 0.6176], ["O", 0.1163, 0.1294, 0.9861], ["O", 0.8117, 0.8725, 0.6572], ["Ca", 0.8034, 0.0649, 0.7685], ["O", 0.3679, 0.1707, 0.5615], ["Si", 0.4215, 0.3461, 0.9425], ["Ca", 0.7187, 0.8283, 0.9238], ["Ca", 0.5566, 0.6486, 0.7239], ["O", 0.0194, 0.8417, 0.5188], ["O", 0.5128, 0.8132, 0.9415], ["O", 0.0053, 0.559, 0.4672], ["O", 0.6537, 0.1147, 0.9775], ["O", 0.8495, 0.0714, 0.8517], ["Ca", 0.1977, 0.2023, 0.9343], ["Si", 0.9109, 0.784, 0.5462], ["O", 0.8656, 0.6553, 0.8014], ["O", 0.2659, 0.0866, 0.8074], ["O", 0.5269, 0.4499, 0.6992], ["O", 0.6359, 0.0051, 0.8229], ["Si", 0.6731, 0.9392, 0.5531], ["O", 0.3523, 0.5943, 0.7211], ["Si", 0.3262, 0.2097, 0.7074], ["Ca", 0.8792, 0.6397, 0.8602], ["Ca", 0.7111, 0.8032, 0.805], ["O", 0.0897, 0.0302, 0.5605], ["Si", 0.5873, 0.5765, 0.8323], ["O", 0.5611, 0.3267, 0.5912], ["O", 0.7781, 0.1829, 0.4411], ["Ca", 0.9543, 0.7709, 0.4602], ["O", 0.9013, 0.8438, 0.8722], ["Si", 0.2139, 0.0759, 0.8494], ["O", 0.1581, 0.5602, 0.9708], ["Si", 0.089, 0.9792, 0.5181], ["O", 0.4389, 0.1562, 0.7327], ["O", 0.1586, 0.2775, 0.4834], ["O", 0.1488, 0.6941, 0.4286], ["O", 0.6632, 0.1624, 0.6646], ["O", 0.9897, 0.051, 0.4929], ["Ca", 0.2997, 0.043, 0.4506], ["O", 0.2031, 0.6816, 0.9062], ["O", 0.6568, 0.6385, 0.9705], ["O", 0.6917, 0.0444, 0.5216], ["O", 0.5504, 0.776, 0.6767], ["O", 0.1057, 0.2828, 0.6024], ["Ca", 0.3718, 0.3676, 0.8636], ["O", 0.8371, 0.8921, 0.9739], ["Ca", 0.0135, 0.8196, 0.6422], ["O", 0.0258, 0.3245, 0.9542], ["O", 0.9428, 0.4502, 0.5929], ["O", 0.1949, 0.1679, 0.7246], ["Ca", 0.8616, 0.0749, 0.6546], ["O", 0.1144, 0.1114, 0.4106], ["Ca", 0.4907, 0.1327, 0.6221], ["O", 0.6029, 0.9881, 0.5884], ["O", 0.395, 0.2308, 0.9148], ["O", 0.3404, 0.195, 0.6634], ["Ca", 0.4315, 0.4763, 0.6037], ["O", 0.7437, 0.7957, 0.4446], ["O", 0.8172, 0.892, 0.5603], ["Ca", 0.8879, 0.1034, 0.547], ["O", 0.9067, 0.366, 0.4129], ["O", 0.8113, 0.4269, 0.9562], ["Ca", 0.4477, 0.0131, 0.9235], ["O", 0.6864, 0.2504, 0.7823], ["O", 0.3785, 0.3552, 0.4944], ["Ca", 0.7047, 0.709, 0.6403], ["O", 0.2966, 0.9964, 0.8769], ["O", 0.7944, 0.6162, 0.7197], ["O", 0.0268, 0.2977, 0.7878], ["Ca", 0.6236, 0.277, 0.7144], ["O", 0.8724, 0.2153, 0.6021], ["O", 0.3131, 0.3464, 0.9733], ["Si", 0.6986, 0.0714, 0.8578], ["Si", 0.9726, 0.3104, 0.5855], ["Ca", 0.6529, 0.9398, 0.6902], ["O", 0.6574, 0.4385, 0.8293], ["Si", 0.9394, 0.9495, 0.8432], ["Ca", 0.4186, 0.6549, 0.9039], ["O", 0.4523, 0.5554, 0.8473], ["O", 0.5482, 0.6702, 0.5997], ["Si", 0.1458, 0.5883, 0.4616], ["O", 0.3181, 0.3548, 0.7228], ["Ca", 0.3567, 0.9724, 0.5565], ["Ca", 0.083, 0.9996, 0.712], ["O", 0.2686, 0.9852, 0.9517], ["O", 0.8897, 0.3423, 0.8933], ["Ca", 0.9817, 0.2203, 0.459]]}, "structure_after_r2scan": {"lattice_angstrom": [[11.115, 0.0, 0.0], [0.0, 11.115, 0.0], [0.0, 0.0, 35.567]], "sites_fractional": [["Ga", 0.0081, 0.9991, 0.3827], ["Ga", 0.2116, 0.217, 0.3858], ["Ga", 0.9775, 0.4764, 0.3938], ["Ga", 0.2588, 0.7672, 0.3902], ["Ga", 0.486, 0.9735, 0.393], ["Ga", 0.7734, 0.2575, 0.3978], ["Ga", 0.5186, 0.5045, 0.3949], ["Ga", 0.7764, 0.799, 0.3932], ["P", 0.1198, 0.3766, 0.3532], ["As", 0.3742, 0.1187, 0.3518], ["P", 0.1295, 0.8691, 0.3479], ["As", 0.3783, 0.6196, 0.3555], ["P", 0.6296, 0.3681, 0.3575], ["As", 0.8721, 0.1302, 0.3499], ["P", 0.6274, 0.8787, 0.3529], ["As", 0.8712, 0.6293, 0.3566], ["Ga", 0.0036, 0.2511, 0.312], ["Ga", 0.2474, 0.9997, 0.3113], ["Ga", 0.0016, 0.7445, 0.3129], ["Ga", 0.2467, 0.4993, 0.3138], ["Ga", 0.5042, 0.2499, 0.3145], ["Ga", 0.7451, 0.0032, 0.3122], ["Ga", 0.5052, 0.7471, 0.314], ["Ga", 0.7441, 0.5, 0.3153], ["P", 0.125, 0.125, 0.2735], ["As", 0.375, 0.375, 0.2735], ["P", 0.125, 0.625, 0.2735], ["As", 0.375, 0.875, 0.2735], ["P", 0.625, 0.125, 0.2735], ["As", 0.875, 0.375, 0.2735], ["P", 0.625, 0.625, 0.2735], ["As", 0.875, 0.875, 0.2735], ["Ga", 0.0044, 0.0, 0.2344], ["Ga", 0.2456, 0.25, 0.2344], ["Ga", 0.0044, 0.5, 0.2344], ["Ga", 0.2456, 0.75, 0.2344], ["Ga", 0.5044, 0.0, 0.2344], ["Ga", 0.7456, 0.25, 0.2344], ["Ga", 0.5044, 0.5, 0.2344], ["Ga", 0.7456, 0.75, 0.2344], ["P", 0.125, 0.375, 0.1953], ["As", 0.375, 0.125, 0.1953], ["P", 0.125, 0.875, 0.1953], ["As", 0.375, 0.625, 0.1953], ["P", 0.625, 0.375, 0.1953], ["As", 0.875, 0.125, 0.1953], ["P", 0.625, 0.875, 0.1953], ["As", 0.875, 0.625, 0.1953], ["Ga", 0.0044, 0.25, 0.1563], ["Ga", 0.2456, 0.0, 0.1563], ["Ga", 0.0044, 0.75, 0.1563], ["Ga", 0.2456, 0.5, 0.1563], ["Ga", 0.5044, 0.25, 0.1563], ["Ga", 0.7456, 0.0, 0.1563], ["Ga", 0.5044, 0.75, 0.1563], ["Ga", 0.7456, 0.5, 0.1563], ["P", 0.125, 0.125, 0.1172], ["As", 0.375, 0.375, 0.1172], ["P", 0.125, 0.625, 0.1172], ["As", 0.375, 0.875, 0.1172], ["P", 0.625, 0.125, 0.1172], ["As", 0.875, 0.375, 0.1172], ["P", 0.625, 0.625, 0.1172], ["As", 0.875, 0.875, 0.1172], ["Ga", 0.0046, 0.0024, 0.0783], ["Ga", 0.2512, 0.2448, 0.0785], ["Ga", 0.0006, 0.507, 0.0781], ["Ga", 0.2464, 0.7458, 0.0745], ["Ga", 0.5021, 0.9983, 0.0775], ["Ga", 0.746, 0.2533, 0.0795], ["Ga", 0.5021, 0.5039, 0.0763], ["Ga", 0.7449, 0.7473, 0.0768], ["P", 0.1248, 0.3746, 0.0444], ["As", 0.3792, 0.1225, 0.0358], ["P", 0.1136, 0.8732, 0.0371], ["As", 0.3818, 0.6247, 0.0305], ["P", 0.634, 0.3816, 0.0396], ["As", 0.8759, 0.1335, 0.0404], ["P", 0.6182, 0.8695, 0.0383], ["As", 0.8752, 0.6289, 0.0347], ["Ga", 0.0185, 0.2509, 0.0036], ["Ga", 0.2207, 0.0116, 0.0008], ["Ga", 0.9558, 0.7951, 0.996], ["Ga", 0.2469, 0.4736, 0.0019], ["Ga", 0.5498, 0.224, 0.0048], ["Ga", 0.7463, 0.0016, 0.0061], ["Ga", 0.5319, 0.7406, 0.9888], ["Ga", 0.7323, 0.5171, 0.9954], ["O", 0.8753, 0.0754, 0.7167], ["O", 0.0099, 0.978, 0.6457], ["O", 0.6546, 0.2122, 0.8552], ["O", 0.2973, 0.2496, 0.4298], ["Ca", 0.3579, 0.5391, 0.5107], ["Ca", 0.1468, 0.8674, 0.912], ["Ca", 0.524, 0.2128, 0.5278], ["O", 0.7419, 0.4798, 0.6491], ["O", 0.264, 0.4841, 0.4463], ["Si", 0.9205, 0.4061, 0.9308], ["O", 0.1504, 0.1856, 0.8624], ["Ca", 0.1558, 0.6463, 0.5675], ["O", 0.1581, 0.65, 0.6334], ["Ca", 0.955, 0.2367, 0.8434], ["O", 0.3421, 0.435, 0.6527], ["Si", 0.8122, 0.4774, 0.6891], ["O", 0.4456, 0.2437, 0.8188], ["O", 0.0155, 0.7757, 0.7032], ["O", 0.9087, 0.8954, 0.4088], ["Si", 0.0924, 0.6237, 0.9379], ["O", 0.7701, 0.3629, 0.7162], ["O", 0.0202, 0.7488, 0.9494], ["Ca", 0.7011, 0.2946, 0.6249], ["Si", 0.3619, 0.4361, 0.6977], ["O", 0.5162, 0.0304, 0.4397], ["O", 0.539, 0.602, 0.5311], ["O", 0.9862, 0.5351, 0.9178], ["Ca", 0.1629, 0.0608, 0.616], ["O", 0.4079, 0.4507, 0.9138], ["O", 0.5572, 0.8354, 0.5459], ["O", 0.3482, 0.7245, 0.5517], ["O", 0.858, 0.6502, 0.51], ["O", 0.96, 0.4629, 0.6879], ["Si", 0.2662, 0.3427, 0.4631], ["O", 0.1516, 0.5952, 0.5001], ["Ca", 0.1089, 0.6072, 0.6962], ["O", 0.5489, 0.5384, 0.4416], ["O", 0.3539, 0.8837, 0.4088], ["O", 0.2772, 0.464, 0.5674], ["Si", 0.5877, 0.276, 0.8177], ["O", 0.6151, 0.6385, 0.861], ["Ca", 0.983, 0.4695, 0.5127], ["Ca", 0.948, 0.2631, 0.7229], ["Ca", 0.3469, 0.756, 0.6364], ["O", 0.9619, 0.7206, 0.5768], ["O", 0.1973, 0.9626, 0.494], ["Ca", 0.6629, 0.6379, 0.4806], ["O", 0.5361, 0.3118, 0.9594], ["Ca", 0.2303, 0.2674, 0.5428], ["Ca", 0.192, 0.2239, 0.7748], ["Si", 0.4924, 0.707, 0.5593], ["Ca", 0.8286, 0.7854, 0.7248], ["O", 0.8809, 0.9047, 0.8003], ["O", 0.5618, 0.622, 0.7882], ["O", 0.9514, 0.2722, 0.5334], ["Ca", 0.7306, 0.4973, 0.7684], ["Ca", 0.6992, 0.2406, 0.9283], ["Ca", 0.1614, 0.4376, 0.6215], ["O", 0.0516, 0.9689, 0.8537], ["Ca", 0.4476, 0.052, 0.7895], ["Ca", 0.7046, 0.9967, 0.4591], ["O", 0.6494, 0.0304, 0.9021], ["O", 0.6558, 0.8925, 0.7515], ["O", 0.3276, 0.9332, 0.6103], ["O", 0.1089, 0.126, 0.9874], ["O", 0.7609, 0.8409, 0.6676], ["Ca", 0.7723, 0.0487, 0.7694], ["O", 0.3715, 0.1262, 0.5536], ["Si", 0.4056, 0.3358, 0.9408], ["Ca", 0.7139, 0.8378, 0.9268], ["Ca", 0.4737, 0.641, 0.7312], ["O", 0.0096, 0.8225, 0.5123], ["O", 0.5046, 0.811, 0.9413], ["O", 0.0218, 0.5445, 0.4415], ["O", 0.654, 0.1164, 0.9801], ["O", 0.8318, 0.0603, 0.8528], ["Ca", 0.1788, 0.1885, 0.9332], ["Si", 0.9012, 0.7581, 0.5382], ["O", 0.8176, 0.624, 0.805], ["O", 0.2404, 0.0544, 0.8058], ["O", 0.5035, 0.4449, 0.7097], ["O", 0.6138, 0.9892, 0.8273], ["Si", 0.6663, 0.9328, 0.5538], ["O", 0.2935, 0.5499, 0.7173], ["Si", 0.3073, 0.1624, 0.7025], ["Ca", 0.8302, 0.6082, 0.863], ["Ca", 0.6896, 0.7874, 0.8068], ["O", 0.0779, 0.0039, 0.5568], ["Si", 0.544, 0.5586, 0.8291], ["O", 0.5519, 0.2916, 0.5851], ["O", 0.7727, 0.1686, 0.4401], ["Ca", 0.9531, 0.7561, 0.4537], ["O", 0.8531, 0.8272, 0.8716], ["Si", 0.1866, 0.0482, 0.8478], ["O", 0.1366, 0.5568, 0.9747], ["Si", 0.0664, 0.9632, 0.5132], ["O", 0.4195, 0.1043, 0.7277], ["O", 0.1361, 0.318, 0.4823], ["O", 0.1788, 0.71, 0.4329], ["O", 0.6282, 0.1391, 0.6643], ["O", 0.9594, 0.0369, 0.4925], ["Ca", 0.3037, 0.0375, 0.4472], ["O", 0.1968, 0.6683, 0.9093], ["O", 0.6516, 0.6387, 0.971], ["O", 0.6657, 0.0407, 0.5226], ["O", 0.4907, 0.7607, 0.6826], ["O", 0.107, 0.2534, 0.5944], ["Ca", 0.3431, 0.3512, 0.8619], ["O", 0.8354, 0.8956, 0.9756], ["Ca", 0.9781, 0.7836, 0.6382], ["O", 0.0098, 0.314, 0.953], ["O", 0.9953, 0.4497, 0.5781], ["O", 0.1759, 0.1257, 0.7201], ["Ca", 0.8104, 0.0319, 0.6509], ["O", 0.1081, 0.1055, 0.4104], ["Ca", 0.4683, 0.1028, 0.6142], ["O", 0.6698, 0.9915, 0.5947], ["O", 0.3732, 0.2197, 0.9139], ["O", 0.317, 0.1461, 0.6582], ["Ca", 0.4515, 0.4569, 0.5993], ["O", 0.7413, 0.7781, 0.4433], ["O", 0.7953, 0.8608, 0.5446], ["Ca", 0.8707, 0.0902, 0.5491], ["O", 0.8928, 0.3581, 0.4158], ["O", 0.7986, 0.4236, 0.9561], ["Ca", 0.4301, 0.004, 0.9211], ["O", 0.6469, 0.2231, 0.7798], ["O", 0.3686, 0.3361, 0.4957], ["Ca", 0.6538, 0.6776, 0.6525], ["O", 0.2767, 0.9778, 0.8756], ["O", 0.7638, 0.598, 0.712], ["O", 0.003, 0.2626, 0.7842], ["Ca", 0.5886, 0.2559, 0.7147], ["O", 0.8722, 0.2282, 0.6006], ["O", 0.2969, 0.3449, 0.9713], ["Si", 0.6811, 0.0646, 0.8593], ["Si", 0.9773, 0.3038, 0.5783], ["Ca", 0.5802, 0.937, 0.6947], ["O", 0.6131, 0.4216, 0.823], ["Si", 0.9091, 0.9291, 0.8436], ["Ca", 0.416, 0.6415, 0.9013], ["O", 0.4076, 0.5362, 0.8421], ["O", 0.5143, 0.6674, 0.6027], ["Si", 0.1575, 0.584, 0.4547], ["O", 0.3086, 0.3087, 0.7164], ["Ca", 0.32, 0.9358, 0.5484], ["Ca", 0.0475, 0.9735, 0.7064], ["O", 0.256, 0.9819, 0.9514], ["O", 0.8734, 0.3452, 0.892], ["Ca", 0.9739, 0.2033, 0.4572]]}, "definitions": "The barrier for holes is the channel's valence edge less the insulator's, and that for electrons is the insulator's conduction edge less the channel's. By our own rule, the glass's valence edge passes over one filled level for every 20 anions, which in oxides usually puts it 0.2 to 0.7 eV under the highest, and with nitrogen can put it further. Its conduction edge passes over up to as many empty levels that are spread over fewer than ten atoms.", "run_times": ["r²SCAN and HSE06 on the channel's crystal in our DFT code (8 atoms): 49 s on 16 vCPUs (AMD EPYC).", "melt, quench and vibrations of the glass with PET-MAD, 6 runs (115 atoms): 1,193 to 2,113 s each on 4 vCPUs (Intel Xeon).", "r²SCAN relaxation of the glass in our DFT code, 6 runs (115 atoms): 186 to 749 s each on 16 vCPUs (AMD EPYC).", "levels of the glass in our DFT code, once with HSE06 and twice with dielectric-dependent PBE0, 6 runs (115 atoms): 310 to 515 s each on 16 vCPUs (AMD EPYC).", "melt and quench of the insulator on the channel with PET-MAD, 10 runs (238 atoms): 510 to 1,295 s each on 16 vCPUs (AMD EPYC, Intel Xeon).", "r²SCAN relaxation of the stack in our DFT code, 10 runs (238 atoms): 265 to 829 s each on 16 vCPUs (AMD EPYC, Intel Xeon)."]}